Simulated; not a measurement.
{"formula": "C", "space_group": "Fd-3m", "property": "the thermal expansion, the Grüneisen parameter, and the volume and bulk modulus when warm", "method": {"name": "quasi-harmonic phonons, starting from the crystal as relaxed in r²SCAN", "program": "The DFT code; the learned potential PET-OMAD; the learned potential PET-MAD; the learned potential PET-OMat", "settings": {"functional": "r2SCAN", "axes": false}, "run_in": "r²SCAN", "by_quantity": ["bulk modulus: r²SCAN, Reuss's bound at 300 K", "Grüneisen parameter, linear thermal expansion: r²SCAN, quasi-harmonic to first order, at 300 K", "heat capacity: r²SCAN, quasi-harmonic to first order, at constant pressure, with the electrons' part, if any, at 300 K", "mean linear thermal expansion: r²SCAN, quasi-harmonic to first order"], "in_general": "Phonons at a few wavevectors are calculated with the crystal pulled and pushed, after relaxing it in the chosen functional. Grüneisen's relation gives the expansion, at the volume of 0 K. Further anharmonicity and magnetic disorder are left out. For 50 simple crystals at 300 K, PBEsol and r²SCAN were typically 5–10% off measurement, and one time in ten a quarter off (Adachi, 2009; Corruccini and Gniewek, 1961; others). The DFT code gives the forces and stresses. Our own scripts take the compliance and the phonons by finite differences, and sum over the modes. Learned potentials, on structures that they relaxed, usually guide the choice of wavevectors and swelling.", "caveats": ["Learned potentials only chose its wavevectors and screened its stability.", "This first-order formula was chosen here over the full quasi-harmonic one because it matched measured expansions better, and this crystal may have been among those compared."]}, "caution": "Some of these results are doubtful; see the notes after them.", "values": {"mean_linear_thermal_expansion_at_300_K_by_r²SCAN_in_10⁻⁶/K": 1.1, "mean_linear_thermal_expansion_from_300_to_1000_K_by_r²SCAN_in_10⁻⁶/K": 3.2, "mean_Grüneisen_parameter_at_300_K_by_r²SCAN": 0.81, "thermal_pressure_coefficient_at_300_K_by_r²SCAN_in_MPa/K": 1.44, "Reuss_bulk_modulus_at_300_K_by_r²SCAN_in_GPa": "435.5 (and 450.8 at 0 K without vibrations)", "heat_capacity_at_constant_pressure_at_300_K_by_r²SCAN_in_J/(K·mol_of_atoms)": 6.1, "volume_at_300_K_with_vibrations_by_r²SCAN_in_Å³_per_atom": "5.71 (and 5.64 without them)", "mean_linear_thermal_expansion_at_300_K_in_the_full_quasi-harmonic_approximation_by_r²SCAN_in_10⁻⁶/K": 1.1, "share_of_the_positive_part_of_the_expansion_at_300_K_that_modes_with_a_negative_Grüneisen_parameter_cancel_by_r²SCAN_in_%": 0}, "structure": {"origin_choice": 2, "cell": {"a": 3.56}, "sites": [["C", "8a", 0.125, 0.125, 0.125]], "relaxed_in": "r²SCAN", "starting_structure": "a measured one from the Crystallography Open Database"}, "notes_on_the_results": {"notes": ["Thermal expansion, quasi-harmonic to first order, in the DFT code with r²SCAN. The phonons are frozen waves at 5 special wavevectors, in supercells of up to 8 atoms, with the crystal pulled and pushed by up to 0.8%. The wavevectors were chosen by the learned potentials PET-OMAD and PET-MAD, which give 1.5 and 1.3 × 10⁻⁶/K for the mean coefficient, on structures that the potentials relaxed and DFT didn't. In our tests such a set typically missed a denser one's mean coefficient by 1%, and one time in ten by 4%.", "At 300 K the mean linear coefficient is 1.1 × 10⁻⁶/K. The mean coefficient is 0.3 at 200 K, 1.9 at 400 K, 2.7 at 500 K, 3.6 at 700 K, 4.3 at 1000 K and 4.6 at 1300 K, and averages 3.2 from 300 to 1000 K. The modes and the stiffness are kept as at 0 K, so a real crystal's coefficient usually rises further when hot. At 100 K these wavevectors give 0.0, which may be far off, since they stand poorly for the lowest modes.", "At 300 K the coefficient is the mean Grüneisen parameter, 0.81, times the heat capacity, 1.79 J/(K cm³), over three times the bulk modulus, 435.9 GPa by Reuss's bound, all at the volume that zero-point motion gives at 0 K. The first two multiply to the thermal pressure coefficient, by which the pressure rises at fixed volume: 1.44 MPa/K. The full quasi-harmonic approximation, which lets the crystal soften as it swells and here, as a simplification, takes each frequency as a straight line in the strain, gives 1.1 × 10⁻⁶/K, and in insulators tends to overshoot.", "The lowest third of the modes, at 670 cm⁻¹ on average, have a Grüneisen parameter of 0.67, and add 0.6 × 10⁻⁶/K to the mean coefficient. For the middle third (1031 cm⁻¹) those are 1.04 and 0.4, and for the highest (1233 cm⁻¹) 1.04 and 0.2. In our test, a finer set of wavevectors typically moved such a parameter by under 0.1, but by up to 0.4, and a frequency by up to 6%. No mode at these wavevectors has a negative Grüneisen parameter.", "Zero-point motion changes the static crystal's volume by +1.14%, and warming to 300 K by a further +0.03%, which makes 5.71 Å³ per atom. That takes the bulk modulus from the static crystal's 450.8 GPa to 435.5. The heat capacity at 300 K is 6.1 J/(K·mol of atoms) at constant volume, and 6.1 at constant pressure.", "The calculated modes' frequencies follow, in cm⁻¹ at the volume of 0 K, with each one's Grüneisen parameter under an even pressure in brackets. At q = (1/4, 1/4, 1/4), which stands for 12.5% of the zone: 2 × 416 (0.45), 692 (1.27), 2 × 1251 (1.06), 1324 (0.87). At q = (1/2, 0, 0), which stands for 12.5% of the zone: 2 × 535 (0.83), 758 (0.90), 2 × 1205 (1.08), 1332 (0.95). At q = (3/4, 1/4, 1/4), which stands for 37.5% of the zone: 692 (0.46), 830 (0.80), 970 (1.06), 1129 (1.27), 1158 (1.09), 1250 (0.95). At q = (1/2, 1/2, 0), which stands for 25.0% of the zone: 632 (0.35), 773 (1.00), 864 (1.08), 1157 (1.23), 1226 (0.84), 1243 (1.12). At W, which stands for 12.5% of the zone: 2 × 926 (0.67), 2 × 998 (1.03), 2 × 1159 (1.23). Here q is in the reciprocal axes of the conventional cell.", "In DFT the crystal is stable at the wavevectors that were calculated, near the volume that zero-point motion gives it, and hasn't been tested elsewhere. It is stable throughout the zone in the learned potentials PET-OMAD, PET-MAD and PET-OMat, on structures that the potentials relaxed and DFT didn't. Left out are defects, melting and other changes of phase, and any anharmonicity beyond the modes' shift with strain."], "on_the_method": {"caveats": ["The modes and the stiffness are kept as at 0 K, so a real crystal's coefficient usually rises further when hot. At 100 K these wavevectors give 0.0, which may be far off, since they stand poorly for the lowest modes.", "The wavevectors were chosen by the learned potentials PET-OMAD and PET-MAD, which give 1.5 and 1.3 × 10⁻⁶/K for the mean coefficient, on structures that the potentials relaxed and DFT didn't. In our tests such a set typically missed a denser one's mean coefficient by 1%, and one time in ten by 4%.", "For the middle third (1031 cm⁻¹) those are 1.04 and 0.4, and for the highest (1233 cm⁻¹) 1.04 and 0.2. In our test, a finer set of wavevectors typically moved such a parameter by under 0.1, but by up to 0.4, and a frequency by up to 6%."]}}, "run_times": {"this_calculation": ["The learned potential PET-OMAD, relaxation, and quasi-harmonic phonons in supercells (2-atom unit cell): 36 s on 4 vCPUs (AMD EPYC).", "The learned potential PET-MAD, relaxation, and quasi-harmonic phonons in supercells (2-atom unit cell): 50 s on 4 vCPUs (AMD EPYC).", "The learned potential PET-OMat, relaxation, and quasi-harmonic phonons in supercells (2-atom unit cell): 42 s on 4 vCPUs (AMD EPYC).", "r²SCAN single point, 18 runs: from 1 s (2 atoms, 12×12×12 k-mesh) to 25 s (8 atoms, 216 k-points) on 4 vCPUs (Intel Xeon), summing to 3.1 min.", "Together these used 21 vCPU-minutes."]}}